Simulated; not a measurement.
{"property": "binding energies and charge levels of a defect pair", "host": "zinc-blende BAs", "formula": "BAs", "space_group": "F-43m", "defect": "Be on a site of B next to C on a site of As", "symbol": "Be_B–C_As", "method": "The defects' values and the gaps are calculated by DFT, and not measured. The main ones are the hybrid HSE06's, with r²SCAN's beside them where those were obtained. The program is the DFT code, a plane-wave PAW code, at 420 eV, with one mean-value k-point in each supercell. In every functional the cell is held at r²SCAN's lattice, and the host's sites and the distances between them are r²SCAN's. At each charge r²SCAN relaxed many starts in the small cell (sites, bonds made or broken, spins and random moves), and the best of those in the main cell. HSE06 then relaxed the best few at the charges that might be stable, with further starts where a carrier might settle on one atom. In the main cell the lowest states' energies add r²SCAN's change from that k-point to a 2×2×2 mesh. Charged cells have Kumagai and Oba's correction (Phys. Rev. B 89, 195205), by our own code, with the static permittivity. Band edges are the perfect crystal's in the same functional, a hybrid's from a coarse mesh plus r²SCAN's change to a fine one, and they aren't shifted to the measured gap. A state's change to the 2×2×2 mesh is less sure where it holds a carrier weakly, since r²SCAN then leaves a level partly filled on that mesh. As a check of the size, r²SCAN's lowest structures were relaxed again in the large cell. There is no spin–orbit coupling, dispersion term or vibrational energy. Each run's spin is collinear and fixed. Open shells with no net spin were tried only on dangling bonds in a covalent crystal, or where some moments had turned over by themselves. Holes on separate anions were mostly tried only with parallel spins, so their net spin is undecided.", "known_error": "Against 60 measured levels of pairs, most of them in Si and none a deep one in an oxide, this method's HSE06 missed by 0.09 eV on average and by at most 0.42, so close levels or spins may be in the wrong order, and 14 of the 60 came out metastable or at or beyond a band's edge. Against 18 measured binding energies HSE06 missed by 0.21 eV on average and by at most 0.74, nearly always binding too strongly. Other functionals' values weren't checked against measurements. Levels in wide-gap oxides and nitrides are probably less sure, since they move with the share of exact exchange. The large cell moved about 95% of r²SCAN's levels and bindings by 0.09 eV or less, though it tends to move a layered host's further. Searching 61 defects again, with three times the random moves, found a lower state in HSE06 for 5 of them, by 0.2 to 0.5 eV, and at 7 of 183 stable charges.", "definitions": "The two parts are nearest neighbours of their kinds of site, and an interstitial lies beside its partner or on an atom beside it. A binding energy is the separate parts' energy less the pair's, so it's positive where they attract. At a fixed charge the parts share it in the cheapest way that their counted states allow, which may leave a hole (h⁺) or an electron (e⁻) to the crystal. At a given Fermi level each has its own stable charge, and electrons come and go at that level. A neutral defect is the lowest of its neutral state and its charged ones with their carriers given to the crystal, at the band's edge or self-trapped. Each charge has the lowest sites, shape and spin that were found for it, so a level may join states on unlike sites. Levels are thermodynamic. Stable charges, structures and unlabelled values are HSE06's. A level at or just beyond an edge is of a localised state, and may lie inside the real gap, above all where HSE06's is too narrow. Another functional's values are for the same charges, from its own valence band, and may lie outside its own gap. They're left out where no such state was obtained in it, or its lowest isn't counted. A state isn't counted if a carrier has over 30% of its weight spread on the far half of the atoms, so shallow, hydrogen-like levels are missing, and such a donor or acceptor shows as charged across the gap. Nor is one in which the host breaks down at an extreme charge, by joining its anions with more holes than the parts bring or by further atoms leaving their sites, though most that have a milder charge's shape do count, as do most pairs with v_O at +2. Such states weren't searched in full. A state's energy is its cell's less the perfect cell's, with its electrons exchanged at the valence band's top and no reservoir for its atoms. Its nearest atoms are in Å from its middle. An atom's moment is the spin in its share of the cell, which can be a neighbour's dangling bond's. A small v is a vacancy.", "notes_with_values_in_HSE06_unless_they_name_another_method": [], "band_gap_eV": {"HSE06": 1.83, "r2SCAN": 1.38}, "binding_energies": {"at_fixed_charge": [{"reaction": "Be_B(-1) + C_As(-1) + 2 h⁺ → Be_B–C_As(0)", "binding_eV": {"HSE06": 0.46}}, {"reaction": "Be_B(-1) + C_As(-1) + h⁺ → Be_B–C_As(-1)", "binding_eV": {"HSE06": 0.33}}, {"reaction": "Be_B(-1) + C_As(-1) → Be_B–C_As(-2)", "binding_eV": {"HSE06": -0.13, "r2SCAN": -0.1, "r2SCAN_in_the_large_cell": -0.11}}], "by_fermi_level_in_HSE06": [{"fermi_level": "the valence band's top", "reaction": "Be_B(-1) + C_As(-1) → Be_B–C_As(0) + 2 e⁻", "binding_eV": {"HSE06": 0.46}}, {"fermi_level": "mid-gap", "reaction": "Be_B(-1) + C_As(-1) → Be_B–C_As(-2)", "binding_eV": {"HSE06": -0.13}}, {"fermi_level": "the conduction band's bottom", "reaction": "Be_B(-1) + C_As(-1) → Be_B–C_As(-2)", "binding_eV": {"HSE06": -0.13}}], "between_neutral_defects_in_HSE06": {"binding_eV": {"HSE06": 0.46}, "with_their_carriers_in_the_crystal": ["Be_B(-1)", "C_As(-1)"]}, "further_apart_in_r2SCAN": {"charge": -2, "about": "Some pairings beyond nearest neighbours, on the nearest pair's kinds of site, each relaxed once at its spin, with no search. A negative energy means that it's bound more strongly.", "pairings": [{"sites_apart_Å": 3.97, "energy_above_the_nearest_pair_eV": {"r2SCAN": 0.32}}]}}, "stable_charges_in_HSE06": [0, -1, -2], "charge_transition_levels": [{"transition": "(0/-1)", "above_valence_band_eV": {"HSE06": 0.13}, "below_conduction_band_in_HSE06_eV": 1.7}, {"transition": "(-1/-2)", "above_valence_band_eV": {"HSE06": 0.46, "r2SCAN": 0.34, "r2SCAN_in_the_large_cell": 0.38}, "below_conduction_band_in_HSE06_eV": 1.36}], "parts_alone": {"Be_B": {"stable_charges_in_HSE06": [-1], "charge_transition_levels": []}, "C_As": {"stable_charges_in_HSE06": [-1], "charge_transition_levels": []}}, "states": [{"method": "HSE06, with r²SCAN's change to the finer mesh in its energy", "charge": 0, "stable_for_fermi_levels_eV": [0.0, 0.13], "net_spin_μB": 0, "structure": "One C lies 0.32 Å from a 4-fold site of As, with 3 B at 1.64 Å and 1 Be at 2.09 Å. One Be lies 0.31 Å from a 4-fold site of B, with 1 C at 2.09 Å and 3 As at 2.19 to 2.20 Å. Those two atoms are 2.09 Å apart.", "energy_eV": {"HSE06": 4672.408}, "of_which_Kumagai_Oba_correction_eV": 0, "nearest_atoms": ["C 0.61 0.61 0.60", "Be -0.61 -0.61 -0.60", "B 1.43 1.43 -0.56", "B -0.56 1.42 1.41", "B 1.42 -0.57 1.41", "As -1.97 -1.97 0.45", "As -1.96 0.46 -1.96", "As 0.46 -1.96 -1.96"]}, {"method": "HSE06, with r²SCAN's change to the finer mesh in its energy", "charge": -1, "stable_for_fermi_levels_eV": [0.13, 0.46], "net_spin_μB": 1, "structure": "One C lies on a 4-fold site of As, with 3 B at 1.65 Å and 1 Be at 1.99 Å. One Be lies 0.36 Å from a 4-fold site of B, with 1 C at 1.99 Å, 3 As at 2.21 to 2.22 Å and 3 B at 2.82 to 2.83 Å. Those two atoms are 1.99 Å apart. Its largest moments, in μB, are 0.23 on C.", "energy_eV": {"HSE06": 4672.535}, "of_which_Kumagai_Oba_correction_eV": 0.244, "nearest_atoms": ["C 0.57 0.57 0.57", "Be -0.57 -0.57 -0.57", "B 1.43 1.43 -0.55", "B 1.43 -0.56 1.42", "B -0.56 1.43 1.42", "As -1.96 -1.96 0.45", "As 0.45 -1.96 -1.96", "As -1.96 0.45 -1.96"]}, {"method": "HSE06, with r²SCAN's change to the finer mesh in its energy", "charge": -2, "stable_for_fermi_levels_eV": [0.46, 1.83], "net_spin_μB": 0, "structure": "One Be lies 0.41 Å from a 4-fold site of B, with 1 C at 1.84 Å, 3 As at 2.23 Å and 3 B at 2.78 Å. One C lies on a 4-fold site of As, with 3 B at 1.66 Å and 1 Be at 1.84 Å. Those two atoms are 1.84 Å apart.", "energy_eV": {"HSE06": 4672.998}, "of_which_Kumagai_Oba_correction_eV": 0.729, "nearest_atoms": ["Be 0.53 0.53 -0.53", "C -0.53 -0.53 0.53", "B 0.53 -1.44 1.44", "B -1.44 0.53 1.44", "B -1.44 -1.44 -0.53", "As 1.95 -0.45 -1.95", "As 1.95 1.95 0.45", "As -0.45 1.95 -1.95"]}], "search": {"charges_tried": [-4, -3, -2, -1, 0, 1, 2], "r2SCAN_relaxations_in_the_small_cell": 389, "r2SCAN_relaxations_in_the_main_cell": 13, "HSE06_relaxations": 4}, "host_crystal": {"lattice": "relaxed in r²SCAN", "primitive_cell_Å": ["2.3919 -2.3919 0.0000", "-2.3919 0.0000 -2.3919", "2.3919 2.3919 0.0000"], "atoms_Å": ["B 0.0000 0.0000 0.0000", "As 1.1960 -1.1960 -1.1960"], "static_permittivity_in_r2SCAN_xx_yy_zz": [9.4, 9.4, 9.4], "supercells": {"small": {"atoms": 64, "nearest_image_Å": 9.6}, "main": {"atoms": 216, "nearest_image_Å": 14.4, "matrix": [[-3, 0, 3], [-3, 0, -3], [-3, -6, -3]], "k_point": [0.23, -0.23, -0.25]}, "large": {"atoms": 512, "nearest_image_Å": 19.1}}}, "run_times": ["search of many r²SCAN relaxations, four at a time, in the small cell, 11 runs (64 atoms): 381 to 1,494 s each on 16 vCPUs (AMD EPYC, Intel Xeon).", "r²SCAN relaxation, in the main cell, 15 runs: 4 to 9 s each on one H100.", "HSE06 band edges, in the primitive cell (2 atoms): 8 s on 32 vCPUs (AMD EPYC).", "r²SCAN band edges, in the primitive cell, 2 runs (2 atoms): 6 to 22 s each on 32 vCPUs (AMD EPYC).", "HSE06 relaxation, in the main cell, 5 runs: 8 to 19 s each on one H100.", "r²SCAN single point, in the main cell on 2×2×2 k-points, 10 runs: 6 to 10 s each on one H100.", "r²SCAN single point, in the main cell, 3 runs: 4 to 5 s each on one H100.", "r²SCAN relaxation, in the large cell, 4 runs: 9 to 18 s each on one H100."]}